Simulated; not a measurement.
{"material": "amorphous SiO₂/largely crystalline HfO₂ with an oxide layer of 50% Tm and 50% Y", "family": "dipole layers between amorphous silica and largely crystalline hafnia", "design": {"dopant": "Y", "codopant": "Tm", "share": 50}, "added_cations_1e14_per_cm2": {"Tm": 3.63, "Y": 3.63}, "method": "Learned potentials made this structure. NEP89 quenched the two films, and PET-MAD relaxed them, and then, with every mass set to 25 u, melted the middle of the stack at 5000 K, held it at 3200 K for 4.5 ps, cooled it to 1400 K in 9 ps and then to 100 K, and relaxed it. r²SCAN in our DFT code at 500 eV (PAW, Γ point, dipole correction) then relaxed it for up to 12 steps, towards 0.12 eV/Å. Atoms tagged 0 stayed where the potentials put them, and those tagged 2 moved as one body. The undoped stacks' and crystalline oxides' values were calculated beforehand in our DFT code, with the same PAW files. A threshold shift is the vacuum step of a blank, which is the same stack with a layer of HfO₂, less this stack's. The learned potential is poor for open 4f shells, so it melted Lu in place of Tm, and only the DFT relaxation tells the two apart. There Tm is trivalent, with its 4f electrons held in the core, so their levels are left out of the gap.", "check_against_measurements": "This method missed its check: for six elements, differences between mean shifts were 0.32 V off, where 0.25 was allowed and predicting no change gives 0.44. That supports a large change's direction, and not its size. The other quantities are unchecked. No measured shift was compared for Tm. Measured with Y alone, in other stacks: −0.14 V for 0.1 nm of its oxide, and −0.22 V for 0.7 nm (Zheng et al., IEEE Transactions on Electron Devices, 2022).", "limits": "There is no silicon channel, gate metal or fixed charge, and the layer was put at the interface by hand. The potentials have no explicit long-range electrostatics. PET-MAD's energies favour large dipoles more than r²SCAN's do, so it probably exaggerates differences between layers. The slab's free faces can set its gap. The melt's height is fixed by an assumed volume for each oxide, which the added thickness mostly repeats.", "note": "This is one small glass. Its step scatters from glass to glass by 0.6 to 1.2 V, depending on the layer, so only the mean of many is a prediction. A state's shares are as our DFT code divides it among the atoms, and another division would give other shares.", "caution": "Some of these results are doubtful; see the notes after them.", "zero_of_the_shifts": "The blank only adds HfO₂ to HfO₂, which should shift nothing, yet its vacuum step lies 0.26 ± 0.05 V from that of the stack with no layer, for an unknown cause. So the zero of these shifts is unsure by about that much, and those from the blank were mostly more negative than the measured ones.", "threshold_shift_of_all_cells_V": {"mean": -0.305, "standard_error": 0.077, "cells": 127, "mean_from_the_stack_with_no_layer": -0.043}, "r2SCAN": {"vacuum_step_hafnia_less_silica_eV": -0.347, "slab_gap_eV": 4.171, "highest_filled_state_shares": {"O": 0.93, "Si": 0.0, "Hf": 0.04, "Tm": 0.0, "Y": 0.03}, "lowest_empty_state_shares": {"O": 0.41, "Si": 0.0, "Hf": 0.59, "Tm": 0.0, "Y": 0.0}, "threshold_shift_V": -1.071, "largest_force_left_eV_per_angstrom": 0.08, "dopants": {"Tm": {"effective_coordination_number": 4.68, "oxygen_bond_angstrom": 2.167, "share_of_its_oxygens_on_Si": 0.82, "share_of_its_oxygens_on_Hf": 0.12}, "Y": {"effective_coordination_number": 5.07, "oxygen_bond_angstrom": 2.243, "share_of_its_oxygens_on_Si": 0.65, "share_of_its_oxygens_on_Hf": 0.3}}, "Si_O_Si_bridges": 37, "oxygens_on_one_Si": 22, "O_O_bonds": 0}, "structure_from_the_learned_potentials": {"cell_angstrom": [10.5, 10.5, 29.0], "elements": "O O O O O O Si O O O O O Si Si O O Si O O Si O O Si Si O O O Si O Si Si O O O O O Si O O O Si O O Si Si Si O Si Si Si Si Si O O Si Si O O O O O Si O O Si O O O O O O O Hf O Hf Hf O Hf Hf Hf O Hf O O O O O O O Hf Hf O Hf Hf O O O O Hf O O O Hf O O O O Hf O O O O O Hf O O O Hf Hf Hf O Hf O O O Hf Hf O O O O O O O O O O Hf Hf O O O Hf O Tm Y Y O Y O O Tm O O O O Y Tm O O O Tm O O", "tags": "11011101000011110100001111110101011001101010001011111001111110011000000121112121222212212121211121221121211211122111211112222122112212222121112211111111111111111111", "positions_angstrom": [[8.541, 3.602, 11.585], [3.399, 3.433, 11.666], [5.738, 10.232, 6.215], [6.819, 7.344, 15.172], [5.293, 6.457, 13.49], [4.653, 1.529, 10.347], [6.43, 6.566, 7.444], [2.79, 5.71, 13.431], [1.25, 0.537, 7.328], [0.655, 1.933, 5.208], [3.642, 8.702, 6.654], [6.142, 5.999, 8.965], [6.054, 5.865, 14.874], [5.069, 6.85, 10.008], [10.065, 1.356, 9.036], [5.234, 2.091, 12.933], [0.728, 7.141, 7.844], [2.167, 1.719, 9.496], [9.621, 7.134, 5.298], [8.644, 1.46, 8.183], [10.139, 5.967, 7.602], [3.02, 0.403, 5.535], [7.812, 7.561, 16.477], [0.087, 5.949, 10.273], [8.869, 9.193, 12.475], [1.275, 3.141, 15.918], [3.475, 8.154, 12.441], [10.46, 3.152, 16.867], [0.461, 9.756, 5.103], [10.314, 9.162, 13.102], [0.999, 1.764, 8.365], [4.233, 6.004, 11.12], [2.16, 6.698, 7.192], [0.881, 7.141, 9.444], [6.118, 3.529, 10.925], [4.944, 6.432, 6.729], [1.363, 0.512, 5.712], [7.776, 2.372, 9.229], [0.743, 4.493, 10.103], [7.773, 0.113, 7.957], [3.53, 0.68, 9.599], [8.379, 9.39, 5.786], [7.484, 1.872, 14.266], [7.14, 9.61, 6.843], [4.124, 10.233, 6.593], [3.674, 7.267, 7.364], [6.215, 7.548, 10.92], [10.28, 2.947, 6.193], [3.854, 6.563, 12.637], [2.616, 9.511, 12.052], [4.772, 2.689, 11.509], [7.524, 2.59, 10.821], [0.299, 6.331, 11.848], [0.056, 8.493, 7.249], [9.87, 8.713, 5.796], [6.553, 1.142, 13.168], [1.018, 9.166, 12.002], [2.772, 0.259, 13.044], [5.203, 5.495, 16.195], [3.404, 4.634, 18.135], [1.646, 0.013, 16.432], [9.252, 5.818, 6.246], [8.962, 2.128, 6.731], [10.396, 7.705, 13.99], [9.882, 6.38, 13.163], [9.746, 4.379, 5.602], [3.961, 7.389, 8.959], [6.796, 8.162, 7.507], [7.65, 5.815, 6.651], [4.055, 0.388, 8.086], [0.745, 3.134, 7.508], [3.07, 9.926, 10.495], [5.245, 6.715, 22.367], [3.33, 1.886, 18.326], [5.188, 0.665, 18.348], [8.776, 5.776, 18.502], [5.244, 2.831, 23.84], [6.911, 8.476, 19.779], [3.494, 4.127, 23.47], [1.877, 0.447, 18.377], [1.745, 2.831, 23.843], [6.996, 9.378, 23.468], [10.495, 0.348, 22.082], [6.994, 2.877, 21.886], [6.945, 10.016, 18.327], [5.247, 8.083, 23.838], [5.244, 0.023, 23.892], [10.495, 1.96, 18.039], [3.493, 2.876, 21.886], [1.829, 5.971, 18.426], [3.495, 9.377, 23.468], [8.856, 1.688, 20.245], [6.992, 4.127, 23.47], [0.053, 3.135, 19.844], [8.715, 9.512, 20.079], [10.49, 4.466, 17.902], [3.495, 0.349, 22.079], [8.643, 8.912, 16.365], [8.743, 6.713, 22.368], [10.498, 8.127, 21.882], [1.783, 9.533, 19.908], [8.826, 4.253, 19.931], [10.495, 9.375, 23.469], [1.619, 1.754, 20.217], [3.496, 5.6, 22.081], [3.626, 9.866, 18.215], [5.333, 1.813, 20.103], [1.744, 6.713, 22.366], [10.43, 9.868, 18.252], [9.116, 3.046, 16.011], [1.654, 4.356, 19.902], [8.745, 8.082, 23.839], [8.744, 0.024, 23.897], [6.994, 3.24, 19.765], [6.135, 10.152, 13.457], [7.01, 4.663, 18.148], [10.496, 2.875, 21.888], [8.699, 0.45, 18.639], [0.012, 8.468, 19.84], [3.424, 3.243, 19.734], [8.619, 6.968, 20.174], [5.246, 1.464, 22.368], [3.496, 8.126, 21.884], [1.744, 5.273, 23.893], [5.244, 5.273, 23.895], [5.132, 5.746, 18.327], [1.745, 1.463, 22.37], [8.746, 2.832, 23.843], [6.987, 4.603, 14.53], [5.206, 4.309, 19.842], [8.741, 5.273, 23.896], [6.993, 5.599, 22.081], [10.479, 7.122, 18.377], [6.998, 8.128, 21.883], [1.744, 8.081, 23.837], [6.997, 0.351, 22.08], [1.746, 0.022, 23.896], [3.576, 8.478, 19.783], [10.494, 4.127, 23.472], [6.991, 7.326, 17.947], [5.362, 6.97, 20.105], [1.769, 7.029, 20.223], [8.747, 1.464, 22.371], [10.492, 5.599, 22.082], [1.611, 1.112, 14.586], [0.313, 8.649, 16.23], [1.381, 3.016, 11.398], [10.255, 5.12, 14.107], [6.779, 2.993, 16.194], [3.542, 7.131, 18.284], [8.307, 6.394, 12.776], [9.039, 3.306, 13.79], [1.564, 6.592, 16.444], [9.016, 6.012, 9.938], [0.138, 10.13, 14.352], [5.251, 9.543, 20.13], [6.968, 8.336, 12.927], [7.447, 5.537, 11.02], [7.389, 2.051, 18.197], [8.782, 6.273, 16.523], [7.346, 1.246, 11.682], [1.673, 5.126, 15.041], [5.352, 1.517, 16.613], [0.44, 2.446, 13.257]]}, "structure_after_r2SCAN": {"cell_angstrom": [10.5, 10.5, 29.0], "elements": "O O O O O O Si O O O O O Si Si O O Si O O Si O O Si Si O O O Si O Si Si O O O O O Si O O O Si O O Si Si Si O Si Si Si Si Si O O Si Si O O O O O Si O O Si O O O O O O O Hf O Hf Hf O Hf Hf Hf O Hf O O O O O O O Hf Hf O Hf Hf O O O O Hf O O O Hf O O O O Hf O O O O O Hf O O O Hf Hf Hf O Hf O O O Hf Hf O O O O O O O O O O Hf Hf O O O Hf O Tm Y Y O Y O O Tm O O O O Y Tm O O O Tm O O", "tags": "11011101000011110100001111110101011001101010001011111001111110011000000121112121222212212121211121221121211211122111211112222122112212222121112211111111111111111111", "positions_angstrom": [[8.533, 3.664, 11.522], [3.419, 3.516, 11.601], [5.738, 10.232, 6.215], [6.915, 7.491, 15.053], [5.373, 6.585, 13.41], [4.647, 1.545, 10.355], [6.43, 6.566, 7.444], [2.872, 5.777, 13.373], [1.25, 0.537, 7.328], [0.655, 1.933, 5.208], [3.642, 8.702, 6.654], [6.142, 5.999, 8.965], [6.19, 6.0, 14.752], [5.105, 6.91, 9.981], [10.065, 1.353, 9.03], [5.239, 2.206, 12.922], [0.728, 7.141, 7.844], [2.176, 1.747, 9.481], [9.621, 7.134, 5.298], [8.644, 1.46, 8.183], [10.139, 5.967, 7.602], [3.02, 0.403, 5.535], [7.909, 7.733, 16.352], [0.073, 6.025, 10.269], [8.9, 9.388, 12.42], [1.359, 3.197, 15.82], [3.503, 8.228, 12.398], [10.536, 3.276, 16.753], [0.461, 9.756, 5.103], [10.345, 9.299, 13.042], [0.999, 1.764, 8.365], [4.326, 6.047, 11.108], [2.16, 6.698, 7.192], [0.882, 7.192, 9.434], [6.109, 3.57, 10.86], [4.944, 6.432, 6.729], [1.363, 0.512, 5.712], [7.773, 2.394, 9.196], [0.701, 4.565, 10.064], [7.773, 0.113, 7.957], [3.534, 0.706, 9.585], [8.379, 9.39, 5.786], [7.512, 1.998, 14.218], [7.14, 9.61, 6.843], [4.124, 10.233, 6.593], [3.674, 7.267, 7.364], [6.228, 7.689, 10.834], [10.28, 2.947, 6.193], [3.92, 6.654, 12.592], [2.634, 9.567, 11.975], [4.776, 2.744, 11.474], [7.511, 2.641, 10.78], [0.34, 6.424, 11.823], [0.056, 8.493, 7.249], [9.87, 8.713, 5.796], [6.554, 1.248, 13.164], [1.04, 9.234, 11.937], [2.814, 0.364, 12.894], [5.377, 5.576, 16.08], [3.522, 4.79, 17.983], [1.77, 0.098, 16.318], [9.252, 5.818, 6.246], [8.962, 2.128, 6.731], [10.413, 7.847, 13.932], [9.918, 6.505, 13.134], [9.746, 4.379, 5.602], [3.961, 7.389, 8.959], [6.796, 8.162, 7.507], [7.65, 5.815, 6.651], [4.055, 0.388, 8.086], [0.745, 3.134, 7.508], [3.078, 9.915, 10.411], [5.367, 6.89, 22.225], [3.438, 2.042, 18.193], [5.312, 0.837, 18.207], [8.906, 5.94, 18.369], [5.366, 3.006, 23.698], [7.023, 8.651, 19.647], [3.617, 4.302, 23.328], [2.005, 0.587, 18.253], [1.867, 3.006, 23.7], [7.118, 9.553, 23.326], [10.617, 0.523, 21.94], [7.117, 3.052, 21.744], [7.052, 10.171, 18.192], [5.369, 8.258, 23.696], [5.367, 0.198, 23.75], [10.575, 2.103, 17.922], [3.615, 3.051, 21.743], [1.963, 6.139, 18.3], [3.617, 9.552, 23.326], [8.961, 1.864, 20.107], [7.115, 4.302, 23.328], [0.172, 3.292, 19.714], [8.825, 9.689, 19.952], [10.61, 4.621, 17.73], [3.617, 0.524, 21.936], [8.735, 9.085, 16.255], [8.865, 6.888, 22.226], [10.62, 8.302, 21.739], [1.907, 9.694, 19.776], [8.964, 4.427, 19.789], [10.617, 9.55, 23.327], [1.738, 1.92, 20.076], [3.618, 5.774, 21.939], [3.759, 10.026, 18.088], [5.445, 1.989, 19.966], [1.866, 6.888, 22.224], [10.541, 10.031, 18.135], [9.185, 3.184, 15.912], [1.766, 4.522, 19.751], [8.867, 8.257, 23.697], [8.866, 0.199, 23.755], [7.118, 3.406, 19.635], [6.128, 10.262, 13.466], [7.139, 4.83, 18.038], [10.618, 3.05, 21.746], [8.802, 0.605, 18.51], [0.125, 8.636, 19.704], [3.537, 3.402, 19.594], [8.744, 7.144, 20.025], [5.368, 1.639, 22.225], [3.618, 8.301, 21.741], [1.867, 5.448, 23.751], [5.366, 5.448, 23.752], [5.253, 5.901, 18.209], [1.867, 1.638, 22.228], [8.868, 3.007, 23.701], [7.11, 4.742, 14.353], [5.318, 4.477, 19.708], [8.863, 5.448, 23.754], [7.116, 5.774, 21.938], [10.606, 7.291, 18.234], [7.12, 8.302, 21.74], [1.866, 8.256, 23.695], [7.119, 0.526, 21.938], [1.868, 0.197, 23.753], [3.705, 8.643, 19.648], [10.616, 4.302, 23.33], [7.09, 7.491, 17.809], [5.482, 7.141, 19.968], [1.89, 7.197, 20.081], [8.869, 1.639, 22.229], [10.615, 5.774, 21.94], [1.71, 1.227, 14.501], [0.405, 8.762, 16.149], [1.405, 3.115, 11.349], [10.297, 5.237, 14.055], [6.84, 3.187, 16.108], [3.672, 7.289, 18.145], [8.355, 6.552, 12.72], [9.081, 3.417, 13.718], [1.685, 6.742, 16.316], [8.998, 6.106, 9.96], [0.214, 10.274, 14.267], [5.37, 9.716, 20.013], [7.01, 8.505, 12.821], [7.429, 5.594, 11.052], [7.472, 2.205, 18.072], [8.887, 6.449, 16.386], [7.315, 1.314, 11.657], [1.738, 5.205, 14.977], [5.434, 1.697, 16.473], [0.506, 2.573, 13.197]]}, "notes_on_the_results": {"known_limit": "Where our DFT code holds a lanthanide's 4f shell in the core, it uses pslibrary's PAW files with an added f projector. That projector was set by agreement with VASP, so a repeat in VASP isn't wholly independent. "}, "run_times": ["melt and quench of 2 cells with the learned potential PET-MAD, 64 runs (164 atoms): 2,358 to 5,002 s each on 4 vCPUs (AMD EPYC, Intel Xeon).", "r²SCAN relaxation in our DFT code, 128 runs (164 atoms): 153 to 1,364 s each on 16 vCPUs (AMD EPYC, Intel Xeon).", "HSE06 single point in our DFT code, 4 runs (164 atoms): 832 to 1,126 s each on 16 vCPUs (AMD EPYC, Intel Xeon)."]}